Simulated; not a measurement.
{"formula": "Ac2NiNpO8", "space_group": "P-1", "property": "Bader charges", "method": {"name": "r²SCAN+U (U = 2.4 eV on Ni and 1 eV on Np), with Bader's analysis of the density", "program": "our DFT code", "known_error": "In our tests on over 100 crystals, our DFT code's and VASP's mean charges of an element differed by 0.01 e in the median, and by about 0.3 e at most, in perchlorates, where our DFT code's match a calculation with all the electrons."}, "notes": ["Sites are numbered by element in the order of the structure's list, and are given only where an element's atoms differ by 0.05 e or more.", "A Bader charge is not an oxidation state: in a salt it's usually smaller, and in an alloy it also counts how the atoms share the space.", "Our own script averages the atoms' charges, and gives any maximum of the density on a bond between two like atoms of a non-metal or metalloid to those atoms.", "The values leave out spin–orbit coupling.", "The remaining notes are on the crystal's structure and ground state.", "In our tests on oxides, the gap in r²SCAN with a U missed measured ones by 0.5 eV on average, and was about as often too wide as too narrow.", "With spin–orbit coupling a gap in r²SCAN+U is usually too narrow, so it needn't be nearer the real one than the gap without.", "r²SCAN+U can choose the wrong magnetic order, or give one to a crystal that really has none."], "caution": "The crystal's structure or ground state is in some doubt; see the notes after the results.", "structure": {"cell": {"a": 4.501, "b": 5.394, "c": 7.737, "alpha": 77.98, "beta": 83.16, "gamma": 80.15}, "sites": [["Ni", "1a", 0, 0, 0], ["Ac", "2i", 0.4398, 0.422, 0.7718], ["Np", "1b", 0, 0, 0.5], ["O", "2i", 0.0107, 0.1561, 0.7553], ["O", "2i", 0.106, 0.2867, 0.335], ["O", "2i", 0.2987, 0.7531, 0.9564], ["O", "2i", 0.3965, 0.7838, 0.4943]], "relaxed_in": "r²SCAN+U (U = 2.4 eV on Ni and 1 eV on Np)", "starting_structure": "a calculated one from the Alexandria database"}, "values": {"mean_charges_e": {"Ni": 1.29, "Ac": 2.34, "Np": 2.95, "O": -1.11}, "charges_of_unlike_sites_e": {"O1": -1.17, "O2": -0.99, "O3": -1.22, "O4": -1.08}, "mean_basin_volumes_Å3": {"Ni": 11.4, "Ac": 21.5, "Np": 13.6, "O": 14.0}}, "ground_state": {"method": "r²SCAN+U", "program": "our DFT code", "energy_above_hull_meV_per_atom": 123, "magnetic_order": "ferromagnetic", "kind_of_order_is_decided_in_this_method": false}, "notes_on_the_results": {"notes": ["The remaining notes are on the crystal's structure and ground state.", "The magnetic order is undecided, since the lowest states are too close to rank with confidence."]}, "run_times": {"this_property": ["Our DFT code, r²SCAN+U single point with Bader charges (12 atoms, 240 k-points, spin-polarised): 82 s on 16 vCPUs (Intel Xeon)."]}}